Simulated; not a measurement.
{"material": "Zn(0001) on V-ended V₂AlC(0001) (211 MAX structure)", "family": "metal films on conducting carbides and nitrides", "design": {"metal": "Zn(0001)", "substrate": "V2AlC(0001):V"}, "interface": "Zn(0001) on V-ended V₂AlC(0001) (211 MAX structure)", "metal_structure": "hcp", "model": "A clean film on a clean face, at 0 K. It is strained to a common cell with at least six of its atoms to a layer, and never to a smaller one or a multiple of that, even where the two lattices match, so it usually meets the face at many different sites. The work of adhesion is the work to part them, or twice the metal's surface energy if that is less. The contact angle follows from it by the Young–Dupré equation.", "method": "r²SCAN+rVV10 with PAW at 450 eV, in the DFT code. The learned potential PET-MAD searched for the face's reconstruction and the film's placing, and DFT relaxed the lowest that it found, with the ceramic's lower half held and the film's outer layers rigid. There is no dipole correction. Each material's crystal and surface energy, and an insulator's band edges, were calculated once beforehand, and aren't among this design's timed runs.", "check_against_measurements": {"summary": "The work of adhesion was compared with published wetting, mostly read at second hand (Samsonov 1980, Xiao 1996, Nicholas 1998, Frage 2002, and others). Nearly all is of liquid drops, whose works were divided by 0.78, the median ratio of the liquids' measured tensions to the calculated surface energies. Only six pairs on these crystals were scored, too few for a verdict. Changes between Ag, Cu, Co and Ni on TiN were 0.89 J/m² off, against 1.68 for predicting none. The one change of substrate was 2.7 J/m² off, against a single doubtful angle for Co on ZrN, so the least change is supported only for a change of metal. On TiN and TiC, Ag, Cu, Co and Sn came out 0.5 to 1.2 J/m² too high. Pairs that reacted in the laboratory or were disputed were left out, though some are allowed here, such as Co on TiC. The angle was not scored, and the height is unchecked. Those six are all on the rock salt structure. Two that were found later, Cu on Mo₂C and Ag on Ti₂SnC, were missed by 0.1 and 0.2 J/m². The second was calculated to wet fully, so its value is just twice silver's surface energy. The other structures are unchecked, as are films of Sb, Bi and compounds.", "properties": {"work of adhesion": {"bar": "missed, with an error in a change of 1.30 J/m² where at most 0.45 was allowed, on 4 independent changes where 8 were needed", "least_change_taken_as_resolved": "1.5 J/m²"}}}, "known_limit": "The work to part is the strained film's, while the metal's surface energy is the unstrained one. The contact angle, the cap on the work of adhesion and any interface energy therefore mix the two, and may be biased where the strain changes the film's area by over 5%, as it does in this cell. The size of that bias wasn't calculated.", "warnings": ["This face's ending names its highest atoms, or an ionic crystal's highest cation, which needn't make up its whole outer plane."], "work_of_adhesion_J_per_m2": 1.15, "work_to_part_J_per_m2": 3.3, "work_to_part_before_sides_relax_J_per_m2": 3.58, "work_to_part_by_PET_MAD_J_per_m2": 3.15, "given_back_as_sides_relax_J_per_m2": {"film": 0.18, "ceramic": 0.1}, "contact_angle_degrees": 0, "metal_surface_energy_J_per_m2": 0.58, "ceramic_surface_energy_mean_of_both_faces_J_per_m2": 2.72, "first_layer_above_highest_ceramic_atom_angstrom": 2.14, "first_layer_to_nearest_ceramic_atom": {"Zn–Al": {"least_angstrom": 6.65, "mean_angstrom": 6.75, "film_atoms": 9, "film_atoms_near_the_least": 8, "near_means_within_angstrom": 0.35}, "Zn–V": {"least_angstrom": 2.51, "mean_angstrom": 2.57, "film_atoms": 9, "film_atoms_near_the_least": 9, "near_means_within_angstrom": 0.35}, "Zn–C": {"least_angstrom": 3.35, "mean_angstrom": 3.52, "film_atoms": 9, "film_atoms_near_the_least": 8, "near_means_within_angstrom": 0.35}}, "in_the_top_angstrom_of_a_cell_of_the_bare_face": "1 V", "area_angstrom2": 50.3, "film_principal_strains": [-0.0296, -0.0296], "angle_as_laid_between_film_shortest_in_plane_bond_and_face_shortest_repeat_degrees": 19.1, "k_mesh": [4, 4, 1], "crystals": ["V₂AlC is indexed in P63/mmc, with a = 2.880 Å, c = 13.098 Å, as DFT relaxed it. It started from the Materials Project's entry mp-1025497, which PET-MAD relaxed first."], "structure_relaxed_by_PET_MAD": {"cell_angstrom": [[-5.76, -4.988, 0.0], [1.44, -7.482, 0.0], [0.0, 0.0, 32.254]], "elements": ["Al", "Al", "Al", "Al", "Al", "Al", "Al", "V", "V", "V", "V", "V", "V", "V", "C", "C", "C", "C", "C", "C", "C", "V", "V", "V", "V", "V", "V", "V", "Al", "Al", "Al", "Al", "Al", "Al", "Al", "V", "V", "V", "V", "V", "V", "V", "C", "C", "C", "C", "C", "C", "C", "V", "V", "V", "V", "V", "V", "V", "Zn", "Zn", "Zn", "Zn", "Zn", "Zn", "Zn", "Zn", "Zn", "Zn", "Zn", "Zn", "Zn", "Zn", "Zn", "Zn", "Zn", "Zn", "Zn", "Zn", "Zn", "Zn", "Zn", "Zn", "Zn", "Zn", "Zn", "Zn", "Zn", "Zn", "Zn", "Zn", "Zn", "Zn", "Zn", "Zn"], "positions_angstrom": [[-2.879, -8.315, 5.5], [-4.319, -5.821, 5.5], [-1.439, -5.821, 5.5], [-2.879, -3.327, 5.5], [0.001, -3.327, 5.5], [0.001, -8.315, 5.5], [-4.319, -10.809, 5.5], [-1.44, -9.145, 7.651], [-2.88, -6.651, 7.651], [-0.0, -6.651, 7.651], [-1.44, -4.157, 7.651], [-4.32, -9.145, 7.651], [-0.0, -1.663, 7.651], [-4.32, -4.157, 7.651], [-2.88, -9.977, 8.779], [-4.32, -7.482, 8.779], [-1.44, -7.482, 8.779], [-2.88, -4.988, 8.779], [-0.0, -4.988, 8.779], [-1.44, -2.494, 8.779], [-0.0, -0.0, 8.779], [-2.88, -8.314, 9.905], [-4.32, -5.82, 9.905], [-1.44, -5.82, 9.905], [-2.88, -3.326, 9.905], [0.0, -3.326, 9.905], [0.0, -8.314, 9.905], [-4.32, -10.808, 9.905], [-1.443, -9.138, 12.07], [-2.881, -6.654, 12.078], [0.01, -6.644, 12.073], [-1.439, -4.158, 12.071], [-4.32, -9.155, 12.077], [-0.001, -1.671, 12.071], [-4.334, -4.155, 12.075], [-2.898, -8.336, 14.258], [-4.341, -5.82, 14.241], [-1.404, -5.823, 14.25], [-2.897, -3.318, 14.227], [0.021, -3.352, 14.258], [0.014, -8.294, 14.24], [-4.325, -10.801, 14.3], [-2.88, -9.983, 15.43], [-4.326, -7.499, 15.387], [-1.442, -7.475, 15.36], [-2.872, -4.994, 15.311], [0.014, -4.988, 15.459], [-1.438, -2.492, 15.336], [-0.005, 0.01, 15.43], [-1.408, -9.12, 16.447], [-2.897, -6.632, 16.447], [-0.036, -6.67, 16.573], [-1.476, -4.136, 16.445], [-4.297, -9.128, 16.616], [-0.015, -1.683, 16.473], [-4.25, -4.191, 16.509], [-2.236, -7.861, 18.615], [-2.3, -5.264, 18.655], [-1.686, -10.409, 18.699], [-0.369, -6.217, 19.973], [-0.331, -3.487, 18.647], [0.187, -8.467, 18.67], [-3.978, -9.166, 19.957], [-4.452, -6.505, 18.716], [-4.135, -11.219, 18.581], [-1.138, -8.724, 21.003], [-1.595, -6.25, 22.142], [-1.942, -3.852, 20.973], [0.937, -7.259, 21.998], [0.32, -4.551, 22.054], [-0.044, -2.129, 20.989], [-2.819, -10.52, 21.965], [-3.448, -7.903, 22.087], [-3.897, -5.46, 21.13], [-2.051, -7.626, 24.384], [-2.531, -5.132, 24.384], [-1.571, -10.121, 24.384], [-0.131, -5.964, 24.384], [-0.611, -3.47, 24.384], [0.349, -8.458, 24.384], [-3.971, -9.289, 24.384], [-4.451, -6.795, 24.384], [-3.491, -11.783, 24.384], [-1.091, -8.735, 26.754], [-1.571, -6.241, 26.754], [-2.051, -3.747, 26.754], [0.829, -7.072, 26.754], [0.349, -4.578, 26.754], [-0.131, -2.084, 26.754], [-3.011, -10.398, 26.754], [-3.491, -7.904, 26.754], [-3.971, -5.41, 26.754]]}, "structure_relaxed_by_DFT": {"cell_angstrom": [[-5.76, -4.988, 0.0], [1.44, -7.482, 0.0], [0.0, 0.0, 32.254]], "elements": ["Al", "Al", "Al", "Al", "Al", "Al", "Al", "V", "V", "V", "V", "V", "V", "V", "C", "C", "C", "C", "C", "C", "C", "V", "V", "V", "V", "V", "V", "V", "Al", "Al", "Al", "Al", "Al", "Al", "Al", "V", "V", "V", "V", "V", "V", "V", "C", "C", "C", "C", "C", "C", "C", "V", "V", "V", "V", "V", "V", "V", "Zn", "Zn", "Zn", "Zn", "Zn", "Zn", "Zn", "Zn", "Zn", "Zn", "Zn", "Zn", "Zn", "Zn", "Zn", "Zn", "Zn", "Zn", "Zn", "Zn", "Zn", "Zn", "Zn", "Zn", "Zn", "Zn", "Zn", "Zn", "Zn", "Zn", "Zn", "Zn", "Zn", "Zn", "Zn", "Zn"], "positions_angstrom": [[-2.879, -8.315, 5.5], [-4.319, -5.821, 5.5], [-1.439, -5.821, 5.5], [-2.879, -3.327, 5.5], [0.001, -3.327, 5.5], [0.001, -8.315, 5.5], [-4.319, -10.809, 5.5], [-1.44, -9.145, 7.651], [-2.88, -6.651, 7.651], [-0.0, -6.651, 7.651], [-1.44, -4.157, 7.651], [-4.32, -9.145, 7.651], [-0.0, -1.663, 7.651], [-4.32, -4.157, 7.651], [-2.88, -9.977, 8.779], [-4.32, -7.482, 8.779], [-1.44, -7.482, 8.779], [-2.88, -4.988, 8.779], [-0.0, -4.988, 8.779], [-1.44, -2.494, 8.779], [-0.0, -0.0, 8.779], [-2.88, -8.314, 9.905], [-4.32, -5.82, 9.905], [-1.44, -5.82, 9.905], [-2.88, -3.326, 9.905], [0.0, -3.326, 9.905], [0.0, -8.314, 9.905], [-4.32, -10.808, 9.905], [-1.443, -9.142, 12.048], [-2.874, -6.658, 12.051], [0.017, -6.65, 12.051], [-1.438, -4.159, 12.05], [-4.32, -9.155, 12.056], [0.002, -1.682, 12.049], [-4.327, -4.157, 12.052], [-2.893, -8.338, 14.213], [-4.33, -5.835, 14.187], [-1.414, -5.83, 14.195], [-2.885, -3.323, 14.19], [0.012, -3.358, 14.223], [0.01, -8.32, 14.186], [-4.315, -10.801, 14.243], [-2.889, -9.976, 15.389], [-4.32, -7.503, 15.342], [-1.435, -7.479, 15.307], [-2.876, -5.002, 15.262], [0.011, -5.006, 15.401], [-1.443, -2.516, 15.318], [0.021, -0.012, 15.342], [-1.411, -9.118, 16.398], [-2.886, -6.632, 16.39], [0.012, -6.718, 16.447], [-1.488, -4.19, 16.423], [-4.332, -9.118, 16.566], [-0.02, -1.689, 16.41], [-4.248, -4.188, 16.427], [-2.188, -7.738, 18.577], [-2.737, -5.149, 18.601], [-1.775, -10.271, 18.626], [-0.377, -5.846, 18.818], [-0.634, -3.384, 18.642], [0.129, -8.471, 18.587], [-4.082, -9.343, 19.137], [-4.502, -6.826, 18.622], [-3.843, -11.807, 18.714], [-1.263, -8.791, 20.971], [-1.751, -6.288, 21.095], [-2.205, -3.794, 21.004], [0.653, -7.118, 21.1], [0.16, -4.608, 21.232], [-0.29, -2.119, 21.006], [-3.149, -10.47, 21.232], [-3.646, -7.923, 21.226], [-4.134, -5.453, 21.051], [-2.211, -7.664, 23.485], [-2.691, -5.17, 23.485], [-1.731, -10.158, 23.485], [-0.291, -6.001, 23.485], [-0.771, -3.507, 23.485], [0.189, -8.495, 23.485], [-4.131, -9.327, 23.485], [-4.611, -6.832, 23.485], [-3.651, -11.821, 23.485], [-1.251, -8.772, 25.855], [-1.731, -6.278, 25.855], [-2.211, -3.784, 25.855], [0.669, -7.11, 25.855], [0.189, -4.616, 25.855], [-0.291, -2.121, 25.855], [-3.171, -10.435, 25.855], [-3.651, -7.941, 25.855], [-4.131, -5.447, 25.855]]}, "work_of_adhesion_is_capped": "The calculated work to part is larger than the metal's own work of cohesion, so the work of adhesion is the latter. The work to part is the interface's, and a margin of under about 0.1 J/m² doesn't settle which would break first.", "run_times": ["search of a film's placings with PET-MAD (92 atoms): 129 s on 16 vCPUs (AMD EPYC).", "r²SCAN+rVV10 relaxation of a slab, 5 runs (36 to 92 atoms): 54 to 1,019 s each on 16 vCPUs (AMD EPYC, Intel Xeon)."]}